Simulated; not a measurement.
{"formula": "Ca4ZrTi3Si4O20", "space_group": "P-1", "property": "orbital make-up of the electronic states", "method": {"name": "r²SCAN, with Löwdin's projections of the states", "program": "our DFT code", "known_error": "In our tests on 61 crystals, our DFT code and VASP agreed within 0.05 eV on a centre and 1 point on a share nine times in ten, but another choice of orbitals often changes a share by 10 to 60% of itself, and typically moves a centre by 0.1 eV, or by 0.3 for an early metal's d and 0.7 for a metal's p."}, "notes": ["Our DFT code projects the states on free atoms' orbitals, made orthogonal by Löwdin's method, and our own script averages over energy, so counts and shares are approximate.", "A shell's centre is the mean energy of the middle 80% of its filled states, over all its element's atoms, and its marks are the means around their 10% and 90% points. Its count includes its share of the bonds, so a formally empty shell has one too.", "What a shell has below the lowest energy that is counted, as in the 2s bands of N, O and F, is left out, so its count can be short.", "Energies are from the valence-band top, and states are counted down to −12 eV. A shell may have gaps between its marks, so its centre is a mean and needn't be a level. Weight in a distant band can pull a mark far out, and the centre too.", "The shares of the highest filled and the lowest empty state are means over any states that are degenerate with them. Those within 0.3 eV can differ, since a flatter band nearby can outweigh that state.", "The rest of the states lies in shells that aren't named, such as most elements' outer s, or in no orbital, as between the atoms. Most metals' empty p shells aren't projected on, so their neighbours' counts and shares take in part of that weight.", "The empty d shell of Ca is projected on for the shares, and not for the counts.", "The d shell of Ca is wide enough to take in part of the neighbours' states, so its weight in the filled states can be too high.", "The remaining notes are on the crystal's structure and ground state.", "In a wide-gap oxide of Ti, V, Nb, Ta, Mo or W, the gap in r²SCAN is typically 0 to 15% below the measured edge of absorption, by our tests."], "structure": {"cell": {"a": 5.425, "b": 5.526, "c": 13.159, "alpha": 92.05, "beta": 92.8, "gamma": 106.16}, "sites": [["Ca", "2i", 0.0343, 0.6913, 0.372], ["Ca", "2i", 0.4828, 0.811, 0.1501], ["Zr", "1a", 0, 0, 0], ["Ti", "1h", 0.5, 0.5, 0.5], ["Ti", "2i", 0.2501, 0.2476, 0.2541], ["Si", "2i", 0.1946, 0.5588, 0.8676], ["Si", "2i", 0.3065, 0.9455, 0.62], ["O", "2i", 0.0901, 0.5037, 0.1937], ["O", "2i", 0.0954, 0.9541, 0.7047], ["O", "2i", 0.2185, 0.059, 0.1334], ["O", "2i", 0.2135, 0.3379, 0.9433], ["O", "2i", 0.2453, 0.6764, 0.5542], ["O", "2i", 0.2576, 0.8277, 0.932], ["O", "2i", 0.2901, 0.1719, 0.5461], ["O", "2i", 0.3023, 0.4417, 0.3771], ["O", "2i", 0.4003, 0.5462, 0.7816], ["O", "2i", 0.4125, 0.9919, 0.3172]], "relaxed_in": "r²SCAN", "starting_structure": "a calculated one from the Materials Project"}, "values": {"filled_shells": {"Zr 4d": {"electrons_per_atom": 1.7, "centre_eV": -3.08, "lower_mark_eV": -5.0, "upper_mark_eV": -1.2}, "Ti 3d": {"electrons_per_atom": 1.9, "centre_eV": -2.96, "lower_mark_eV": -4.8, "upper_mark_eV": -1.0}, "Si 3p": {"electrons_per_atom": 0.9, "centre_eV": -3.98, "lower_mark_eV": -4.6, "upper_mark_eV": -2.0}, "O 2p": {"electrons_per_atom": 5.1, "centre_eV": -2.21, "lower_mark_eV": -4.7, "upper_mark_eV": -0.5}}, "shares_within_0.3_eV_of_the_valence_band_top_percent": {"O 2p": 95, "Ti 3d": 2, "Ca 3d": 1, "the rest": 2}, "shares_within_0.3_eV_of_the_conduction_band_bottom_percent": {"Ti 3d": 85, "O 2p": 10, "Si 3p": 1, "Zr 4d": 1, "Ca 3d": 1, "the rest": 2}, "shares_of_the_highest_filled_state_percent": {"O 2p": 96, "Ti 3d": 2, "Ca 3d": 1, "the rest": 2}, "shares_of_the_lowest_empty_state_percent": {"Ti 3d": 85, "O 2p": 7, "Zr 4d": 2, "Si 3p": 1, "Ca 3d": 1, "the rest": 4}}, "ground_state": {"method": "r²SCAN", "program": "our DFT code", "energy_above_hull_meV_per_atom": 6, "magnetic_order": "none"}, "run_times": {"this_property": ["Our DFT code, r²SCAN single point with density of states, 2 runs (32 atoms, 75 k-points, 605-point k-mesh for the density of states): 1.9 to 2.1 min each on 16 vCPUs (AMD EPYC).", "Of these, the runs added for the analysis of the shells (methods run: r²SCAN) used 33 vCPU-minutes.", "Of these, the runs added for the analysis of the band edges (methods run: r²SCAN) used 30 vCPU-minutes.", "A calculation may also rest on runs that weren't added for it."]}}